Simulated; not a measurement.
{"formula": "RbMn2PuBr8", "space_group": "P-3", "property": "band gap", "method": {"name": "HSE06, without phonons or spin–orbit coupling", "program": "dft", "known_error": "We have no test on such magnets, and in our tests on four magnetic dioxides of actinides HSE06 missed the measured gap by 0.3 eV on average."}, "notes": ["Whether the gap is direct is judged in the zone of the magnetic cell, which is twice as large as the crystal's primitive cell and folds its bands.", "Excitations within a partly filled d shell can absorb light far below this gap.", "Spin–orbit coupling, which is left out, splits a partly filled f shell, and may change this gap markedly.", "The remaining notes are on the crystal's structure and ground state.", "A partly filled 5f shell has several states in r²SCAN, and a calculation can end in one that is up to 0.1 eV per atom above the lowest, with another gap and another ranking of the magnetic orders.", "r²SCAN puts the filled 5f levels of plutonium too high and the empty ones too low, so the real gap may be much wider than r²SCAN's, as it was by 1.5 to 2 eV in our tests of three dioxides.", "r²SCAN+U+rVV10 can choose the wrong magnetic order, or give one to a crystal that really has none."], "caution": "The crystal's structure or ground state is in some doubt; see the notes after the results.", "structure": {"cell": {"a": 6.816, "c": 10.015}, "sites": [["Rb", "1a", 0, 0, 0], ["Mn", "2d", "1/3", "2/3", 0.2379], ["Pu", "1b", 0, 0, 0.5], ["Br", "2d", "1/3", "2/3", -0.0041], ["Br", "6g", 0.0213, 0.3414, 0.6767]], "relaxed_in": "r²SCAN+U+rVV10 (U = 1.7 eV on Mn)", "starting_structure": "a calculated one from the Alexandria database"}, "values": {"band_gap_eV": 3.2, "gap_type": "direct", "least_direct_gap_eV": 3.2, "band_gap_with_spin_orbit_eV": null, "sizes_of_the_largest_moments_within_atomic_spheres_μB": {"Pu": 4.81, "Mn": 4.37}}, "ground_state": {"method": "r²SCAN+U+rVV10", "program": "dft", "energy_above_hull_meV_per_atom": 97, "band_gap_eV": 1.02, "band_gap_with_spin_orbit_eV": 0.91, "magnetic_order": "antiferromagnetic", "kind_of_order_is_decided_in_this_method": false}, "notes_on_the_results": {"notes": ["HSE06 with spin–orbit coupling isn't set up here for magnets. The change that the coupling makes in r²SCAN+U+rVV10 would leave a gap of 3.09 eV, but what it does to this partly filled shell there needn't hold in HSE06.", "The remaining notes are on the crystal's structure and ground state.", "The ground state's moments on plutonium are the spins alone, without the orbital moments that spin–orbit coupling brings. The real moments on plutonium, and their order, may be quite different, or they may vanish.", "In its magnetic order, a distortion strains the crystal by up to 0.2% and shifts atoms by up to 0.01 Å, which is averaged out in the structure that is given."]}, "run_times": {"this_property": ["HSE06 single point with band energies, 2 runs (24 atoms, 12 k-points, bands at 6 k-points, spin-polarised): 29 to 37 min each on 32 vCPUs (Intel Xeon).", "PBEsol+U single point, 2 runs (24 atoms, 8 k-points, spin-polarised): 57 s to 1.9 min each on 4 vCPUs (Intel Xeon).", "PBEsol+U search for the lowest filling of the orbitals (24 atoms, 8 k-points, spin-polarised, light settings): 4.8 min on 4 vCPUs (Intel Xeon).", "Together these used 35 vCPU-hours."]}}